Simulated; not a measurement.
{"step": "Mo(NH2)(HF)F* → Mo(NH2)F* + HF*", "face": "β-Mo₂N(001)", "about": "Part of a network of reactions for the thermal atomic layer deposition of Mo2N on itself. The slab was cut from the crystal at rev-vdW-DF2's lattice (a = 4.244, c = 7.987 Å), and is 10.3 Å thick, with its lowest 67% of atoms held and Mo and N outermost. In rev-vdW-DF2 it had the lowest surface energy of 12 endings with the film's own formula, of 8 low-index faces that aren't polar, each in its smallest cell. In rev-vdW-DF2's tests of this slab with Cl, CO and an adatom, a finer k-mesh than the energies' moved an energy of adsorption by up to 0.03 eV (1.3%), a wider cell (where the site was the same) by 0.01 eV (0.4%), and more held layers by 0.01 eV (0.6%), where the percentages are of those energies' mean size. In rev-vdW-DF2 3.5% of the bulk crystal's phonon modes are imaginary, down to 125i cm⁻¹, so it may distort, though this slab didn't. By that functional's static energies this ending would take up more N wherever the film is stable, so a lone fragment here binds to a face that would probably be partly covered. Vibrations are taken on a rigid slab, so by the reduced mass the stretch of a bond to one of its N, other than H's, can be a quarter or more too low. The film is taken to be this form of the crystal, though it may grow in another, or be amorphous.", "method": "Plane-wave PAW DFT in our DFT code. rev-vdW-DF2 made the structures and vibrations, from starts that learned potentials proposed, and r²SCAN+rVV10, optB88-vdW and RPBE are single points on those structures. optB88-vdW is close kin to rev-vdW-DF2, so their agreement shows little, and RPBE has no dispersion, so it binds large fragments too weakly. A star marks what is adsorbed. Each fragment is alone in its cell on a clean face, where a film that grows is crowded and rough. Energies are electronic, with no zero-point energy unless they say so. The slab is Mo72N36, with its lowest 72 atoms held, in a cell of 1.08 nm² by 27.5 Å, with a dipole correction. Its k-mesh is 2×2 shifted for structures and 3×3 shifted for energies, which are extrapolated from a Gaussian smearing of 0.2 eV. Each energy had a search for lower electronic states. rev-vdW-DF2's also tested for a magnet, and the other methods have spin only where it found one. Wavenumbers are with the slab held still, so by the reduced mass the stretch of a bond to one of its atoms is too low, by up to about half where that atom is much the lighter. Reactants and products are each at their lowest found, and apart, from runs that aren't among those timed here. Atoms count as bonded within 1.22 times the sum of their covalent radii plus 0.1 Å, and hollows of different stacking aren't told apart.", "search": "The learned potential PET-MAD began 18 scans and 40 guesses with the bonds half made, and refined the lowest, which it also tried at 24 other places. Another learned potential climbed from 32 copies of the lowest tops. DFT tried 4 of the lowest paths, and a lower one may exist. Moves between sites and conformers are taken to be faster than the step. One calculator jumped between all these structures, which is the likely cause of any warning on its trajectory's energy.", "known_errors": ["Against 15 barriers of small molecules on Ru, Rh, Ir and NiAl, derived from measurements (three are those of functionals that match molecular beams, one of them RPBE), the mean absolute error was 0.41 eV (46% of the mean size) in rev-vdW-DF2, 0.50 (55%) in r²SCAN+rVV10, 0.35 (39%) in optB88-vdW and 0.16 (18%) in RPBE. On average rev-vdW-DF2 put the 7 from the gas 0.56 eV (77%) too low, the 5 splittings on the surface 0.29 eV (31%) too low and the 3 recombinations 0.28 eV (22%) too high. In rev-vdW-DF2, 29 differences between them of over 0.2 eV (0.87 on average) were 58% off, and 86% had the right sign. So rev-vdW-DF2 missed our pass mark (0.2 eV and 25%, with differences under 50% off and 85% right in sign). RPBE met it. Trends between faces are barely tested. No measured case had a halogen, a precursor or a large ligand, or was on Mo or a silicide.", "In all 26 whole reactions that were checked against tabulated enthalpies (of metal halides, carbonyls and RuO₄), all four methods put the way from the gaseous precursor to the film too far uphill, by a mean 1.6 to 1.9 eV a molecule (47% to 57% of the mean size). Their spread doesn't show this error, and how it's shared among the steps is unknown.", "A random 162 steps were searched again on PET-MAD alone, about three times as hard and from another seed. In rev-vdW-DF2 its top was over 0.1 eV lower (about 14% of a typical barrier) in 24, and that much higher in 11. Only 10 of the lower ones were converged saddles that lead to the products, and those were at most 0.5 eV lower.", "As a test of the program alone, VASP made r²SCAN+rVV10 single points on the same structures for 1099 steps of smaller fragments without spin. Its barriers differed from our DFT code's by a mean 0.004 eV (0.6% of their mean size), and by at most 0.03."], "outcome": "The top is a saddle that was converged on DFT's forces, with a negative curvature along its mode. DFT relaxations from its two sides gave the structures before and after it. Those could stop at 0.05 eV/Å, so either may be a shelf and no true minimum.", "top_above_the_reactants_eV": {"rev-vdW-DF2": 0.1, "r²SCAN+rVV10": 0.16, "optB88-vdW": 0.08, "RPBE": 0.02, "range": "0.14 eV, of values near zero (0.08 eV without RPBE)"}, "reaction_energy_eV": {"rev-vdW-DF2": -0.01, "r²SCAN+rVV10": 0.04, "optB88-vdW": -0.01, "RPBE": 0.09, "range": "0.10 eV, of values near zero (0.05 eV without RPBE)", "signs": "too near zero to tell"}, "rates": {"about": "By transition-state theory, at kT/h over the highest in free energy of the top and the two sides, with no tunnelling, diffusion or count of equivalent paths. Where two fragments meet, a constant is per site, and is to be multiplied by both coverages. The adsorbate's atoms vibrate harmonically on a rigid slab, with imaginary modes and those under 50 cm⁻¹ raised to that, which understates the entropy of what is loosely bound.", "°C": [200, 300, 400], "forward": {"rev-vdW-DF2_zero_point_change_to_the_top_eV": -0.01, "rev-vdW-DF2_prefactor_over_the_top_at_300_°C_per_s": "5.8e+12", "log10_rate_constant_per_s": {"rev-vdW-DF2": [11.8, 12.0, 12.2], "r²SCAN+rVV10": [11.2, 11.5, 11.7], "optB88-vdW": [12.0, 12.1, 12.3], "RPBE": [12.1, 12.3, 12.5], "range": [0.9, 0.8, 0.8], "range_without_RPBE": [0.8, 0.6, 0.6]}}, "backward": {"rev-vdW-DF2_zero_point_change_to_the_top_eV": 0.0, "rev-vdW-DF2_prefactor_over_the_top_at_300_°C_per_s": "7.9e+12", "log10_rate_constant_per_s": {"rev-vdW-DF2": [11.7, 11.9, 12.1], "r²SCAN+rVV10": [11.5, 11.8, 12.0], "optB88-vdW": [11.8, 12.0, 12.2], "RPBE": [13.0, 13.1, 13.1], "range": [1.5, 1.3, 1.1], "range_without_RPBE": [0.3, 0.2, 0.2]}}}, "in_rev-vdW-DF2": {"apart": {"Mo(NH2)(HF)F*": "Mo to 4 Mo; F to 1 Mo; N to 1 Mo", "Mo(NH2)F*": "Mo to 4 Mo; F to 1 Mo; N to 1 Mo", "HF*": "F to 1 Mo"}, "along_the_path": {"before": {"eV_against_the_top_on_the_structures_mesh": -0.1, "parting_Mo1–F2_Å": 2.46, "bonded": "Mo to 4 Mo; F to 1 Mo; N to 1 Mo"}, "top": {"eV_against_the_top_on_the_structures_mesh": 0.0, "parting_Mo1–F2_Å": 3.29, "bonded": "Mo to 4 Mo; F to 1 Mo; N to 1 Mo"}, "after": {"eV_against_the_top_on_the_structures_mesh": -0.18, "parting_Mo1–F2_Å": 3.97, "bonded": "Mo to 4 Mo; F to 1 Mo (×2); N to 1 Mo"}}, "at_the_top": {"bonds_to_the_slab_Å": {"Mo1–Mo(s)": [2.29, 2.78, 2.79, 3.01], "F4–Mo(s)": [2.15], "N5–Mo(s)": [2.16]}, "own_bonds_Å": {"F2–H3": 0.96, "Mo1–F4": 2.04, "Mo1–N5": 2.08, "N5–H6": 1.03, "N5–H7": 1.03}, "bader_charge_e": -0.6, "bader_charges_e": {"Mo1": 0.71, "F2": -0.75, "H3": 0.6, "F4": -0.7, "N5": -1.2, "H6": 0.37, "H7": 0.36}, "work_function_eV": {"clean": 4.15, "with_it": 4.26}, "d_band_centre_of_the_bonded_atoms_when_clean_eV": -0.3, "largest_move_of_a_slab_atom_Å": 0.3, "wavenumbers_cm-1": "38i 36 112 116 119 184 196 221 276 287 385 447 470 536 624 697 722 1487 3230 3319 3404", "structure_Å": "Mo1 0.00 0.00 1.57; F2 -2.72 -1.14 3.04; H3 -2.42 -1.38 2.15; F4 1.56 -1.27 1.90; N5 -1.29 1.59 1.94; H6 -2.22 1.35 2.31; H7 -0.92 2.38 2.48; Mo(s) -1.15 -1.09 -0.09; Mo(s) 1.67 1.71 -0.26; Mo(s) -1.18 1.80 -0.20; Mo(s) 1.78 -1.15 -0.23"}}, "notes": ["In RPBE the top lies below the reactants or the products, so the barrier is only the rise to the higher of those."], "run_times": ["a search for a fragment's poses with the learned potential PET-MAD (115 atoms): 1,146 s on 16 vCPUs (Intel Xeon).", "a search for a step's saddles with the learned potential PET-MAD (115 atoms): 1,568 s on 16 vCPUs (AMD EPYC).", "rev-vdW-DF2 search for a saddle and its ends in our DFT code, with the learned potential PET-MAD choosing the steps, 2 runs (115 atoms): 1,358 to 2,072 s each on 16 vCPUs (AMD EPYC, Intel Xeon).", "rev-vdW-DF2 relaxation of a slab in our DFT code (108 atoms): 56 s on 16 vCPUs (AMD EPYC).", "rev-vdW-DF2 single point on a slab in our DFT code, with a search for lower electronic states, 3 runs (108 to 115 atoms): 31 to 1,487 s each on 16 vCPUs (AMD EPYC, Intel Xeon).", "r²SCAN+rVV10 single point on a slab in our DFT code, with a search for lower electronic states, 2 runs (108 to 115 atoms): 206 to 227 s each on 16 vCPUs (AMD EPYC).", "optB88-vdW single point on a slab in our DFT code, with a search for lower electronic states, 2 runs (108 to 115 atoms): 95 to 137 s each on 16 vCPUs (Intel Xeon).", "RPBE single point on a slab in our DFT code, with a search for lower electronic states, 2 runs (108 to 115 atoms): 57 to 122 s each on 16 vCPUs (AMD EPYC, Intel Xeon).", "searches for saddles and their ends with a learned potential, and not DFT (115 atoms): 36 s on one shared H100.", "rev-vdW-DF2 force constants of an adsorbate by finite differences in our DFT code, 2 runs (115 atoms): 358 to 445 s each on 16 vCPUs (AMD EPYC)."]}